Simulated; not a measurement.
{"material": "amorphous B₀.₅Si₀.₅O₀.₇N₀.₇ on 4H-SiC", "family": "amorphous insulators on GaN and silicon carbide", "design": {"channel": "4H-SiC", "host": "B", "guest": "Si", "share": 0.5, "nitrogen": 0.5}, "what": "one cell of amorphous B₀.₅Si₀.₅O₀.₇N₀.₇", "formula": "B28N40O38Si28", "method": "Quenched from the melt with the learned potential PET-MAD, which also gave the vibrations, and relaxed with its cell in r²SCAN (our DFT code). The gap with vibrations is from one snapshot, so its difference from the gap at rest is noisy. A gap is at Γ. It passes over one filled level for every 20 anions, and up to as many empty ones that are spread over fewer than ten atoms. The optical permittivity is from r²SCAN in VASP.", "check_against_measurements": {"summary": "Barriers for holes were compared with 18 photoemission values from three groups, mostly of simple oxides on GaN. A change of insulator within one group's values was 0.63 eV off, against 1.03 eV for predicting no change, but among the metal oxides alone it was hardly better than predicting no change. Barriers for electrons failed the same check (1.6 eV off, no better than no change), and oxynitrides, the interface's own dipole and the other properties are unchecked.", "properties": {"barrier for holes": {"bar": "missed, with an error in a change of 0.63 eV, where 0.5 was allowed and predicting no change gives 1.03", "least_change_taken_as_resolved": "0.65 eV"}}, "failed": {"barrier for electrons": "an error in a change of 1.63 eV, against a bar of 0.50 and 1.60 for predicting no change"}}, "known_limit": "Against 12 measured cases on GaN and SiC, ten of this method's conduction edges were within about 0.8 eV, as often high as low. MgO's was about 3 eV too low, and that of an oxide of Al and Ti 1.5 eV too high. So a change in the barrier for electrons between insulators was no better than predicting none.", "caveats": ["By our own rule, a cell is partly crystallised if its cations' strongest Bragg peak is over half a perfect crystal's. Glassy ones have 0.15 to 0.4 of it, and some lie between.", "The hybrid's gaps of these glasses can miss those of real films by about 2 eV either way. Silica's is 9.9 eV against a measured 8.9 (Afanas'ev and Stesmans, 2000), and MgO's barriers on GaN are 2.3 eV for holes and 0.1 for electrons, against a measured 1.2 and 2.8 (Supardan and colleagues, 2019)."], "quench_ps": 13.8, "partly_crystallised": false, "density_g_cm3": 2.211, "optical_permittivity_zz": 2.768, "gap_ev": {"r2scan": 3.85, "hse06": 4.764, "dielectric_dependent_pbe0": 6.532, "dielectric_dependent_pbe0_with_vibrations": 6.349}, "cations": {"B": {"anions_around": 2.964, "median_bond_angstrom": 1.436}, "Si": {"anions_around": 4.0, "median_bond_angstrom": 1.683}}, "largest_force_left_ev_angstrom": 0.053, "structure_from_learned_potential": {"lattice_angstrom": [[11.917, 0.0, 0.0], [0.0, 11.917, 0.0], [0.0, 0.0, 11.917]], "sites_fractional": [["N", 0.0652, 0.4164, 0.6259], ["B", 0.8569, 0.6291, 0.7704], ["O", 0.0311, 0.9015, 0.2913], ["N", 0.1353, 0.4827, 0.8273], ["B", 0.1183, 0.2753, 0.0705], ["N", 0.2582, 0.8938, 0.9424], ["B", 0.1914, 0.4152, 0.9101], ["B", 0.6027, 0.7728, 0.5179], ["Si", 0.9307, 0.2418, 0.2082], ["O", 0.3153, 0.6669, 0.095], ["Si", 0.0952, 0.6167, 0.7936], ["N", 0.6519, 0.8764, 0.4694], ["N", 0.468, 0.9333, 0.9459], ["N", 0.0261, 0.5521, 0.2875], ["Si", 0.9397, 0.3508, 0.5993], ["N", 0.6955, 0.2946, 0.421], ["Si", 0.1612, 0.7636, 0.5956], ["Si", 0.5909, 0.9861, 0.2705], ["Si", 0.6437, 0.02, 0.4913], ["O", 0.3991, 0.7408, 0.9331], ["B", 0.7125, 0.0105, 0.6918], ["O", 0.5487, 0.0909, 0.1891], ["B", 0.5803, 0.8941, 0.9155], ["O", 0.3815, 0.2352, 0.1436], ["Si", 0.0123, 0.4401, 0.7604], ["N", 0.5125, 0.0724, 0.5204], ["O", 0.3436, 0.1778, 0.5515], ["O", 0.9113, 0.3498, 0.7393], ["B", 0.1378, 0.5371, 0.3305], ["N", 0.0922, 0.8339, 0.4866], ["N", 0.5261, 0.137, 0.9437], ["N", 0.1211, 0.3424, 0.9744], ["B", 0.3762, 0.8527, 0.9384], ["O", 0.6607, 0.0605, 0.3621], ["N", 0.5611, 0.4919, 0.3768], ["Si", 0.5899, 0.3549, 0.3609], ["O", 0.1522, 0.5266, 0.4432], ["B", 0.4702, 0.2876, 0.7679], ["B", 0.2862, 0.9263, 0.6912], ["O", 0.6432, 0.2946, 0.0144], ["B", 0.4482, 0.0504, 0.9791], ["Si", 0.2186, 0.8158, 0.4102], ["N", 0.6643, 0.0623, 0.793], ["Si", 0.4325, 0.109, 0.6314], ["B", 0.7399, 0.0143, 0.8789], ["Si", 0.9972, 0.6041, 0.1504], ["O", 0.3639, 0.0923, 0.3358], ["O", 0.2738, 0.747, 0.5157], ["O", 0.7419, 0.9004, 0.7041], ["N", 0.0278, 0.5212, 0.047], ["N", 0.0321, 0.9331, 0.8554], ["B", 0.7465, 0.864, 0.0266], ["O", 0.8074, 0.2294, 0.1471], ["O", 0.6764, 0.7858, 0.0733], ["N", 0.2014, 0.8566, 0.7095], ["Si", 0.1587, 0.5129, 0.5775], ["N", 0.8443, 0.8086, 0.399], ["B", 0.7871, 0.5093, 0.4728], ["Si", 0.424, 0.1614, 0.4396], ["B", 0.7258, 0.8516, 0.374], ["Si", 0.4927, 0.2128, 0.2248], ["Si", 0.5461, 0.6241, 0.3254], ["N", 0.7412, 0.0649, 0.5869], ["Si", 0.2985, 0.6533, 0.2291], ["O", 0.698, 0.5258, 0.5361], ["O", 0.9532, 0.0395, 0.6817], ["O", 0.4692, 0.9261, 0.3043], ["N", 0.4985, 0.3388, 0.8759], ["O", 0.912, 0.2933, 0.3285], ["O", 0.4199, 0.6597, 0.2852], ["O", 0.125, 0.7225, 0.8707], ["N", 0.8745, 0.4294, 0.4967], ["B", 0.3891, 0.6538, 0.0081], ["Si", 0.7607, 0.5791, 0.2122], ["N", 0.9559, 0.5734, 0.783], ["N", 0.4884, 0.1687, 0.7448], ["O", 0.9586, 0.6482, 0.4601], ["N", 0.6816, 0.8716, 0.2584], ["B", 0.3755, 0.9775, 0.3444], ["O", 0.5869, 0.7664, 0.6324], ["O", 0.2907, 0.9293, 0.4009], ["N", 0.0228, 0.3132, 0.129], ["N", 0.9043, 0.2246, 0.5406], ["N", 0.579, 0.6773, 0.4529], ["O", 0.4137, 0.534, 0.7802], ["O", 0.0087, 0.1269, 0.2371], ["N", 0.1326, 0.6397, 0.6543], ["O", 0.5883, 0.8113, 0.8392], ["Si", 0.8849, 0.0864, 0.5692], ["N", 0.1727, 0.957, 0.133], ["Si", 0.4105, 0.4788, 0.6549], ["N", 0.4734, 0.2639, 0.3591], ["B", 0.9144, 0.7636, 0.1063], ["B", 0.6647, 0.772, 0.186], ["O", 0.4504, 0.5568, 0.9924], ["O", 0.5933, 0.3112, 0.2114], ["N", 0.7677, 0.6867, 0.7608], ["N", 0.8164, 0.5826, 0.363], ["B", 0.2539, 0.9695, 0.0385], ["O", 0.9328, 0.0068, 0.4675], ["N", 0.6872, 0.9433, 0.9588], ["O", 0.2298, 0.5399, 0.2599], ["O", 0.2874, 0.4832, 0.6017], ["N", 0.7588, 0.4521, 0.1631], ["Si", 0.0859, 0.0711, 0.1427], ["B", 0.5855, 0.5542, 0.496], ["B", 0.8607, 0.6926, 0.4149], ["O", 0.4295, 0.3453, 0.6798], ["Si", 0.8297, 0.3015, 0.4353], ["O", 0.3021, 0.4145, 0.9326], ["B", 0.0391, 0.4091, 0.0479], ["B", 0.9479, 0.002, 0.7889], ["B", 0.5635, 0.1162, 0.8253], ["N", 0.0371, 0.7477, 0.122], ["N", 0.2131, 0.763, 0.2772], ["N", 0.6409, 0.66, 0.2236], ["Si", 0.1136, 0.8357, 0.2002], ["B", 0.554, 0.2602, 0.9533], ["O", 0.9992, 0.0576, 0.0408], ["N", 0.3376, 0.062, 0.0398], ["B", 0.309, 0.1611, 0.0982], ["N", 0.8676, 0.8591, 0.0437], ["Si", 0.9411, 0.9589, 0.9681], ["Si", 0.1504, 0.8543, 0.8523], ["Si", 0.6732, 0.7836, 0.7353], ["N", 0.8588, 0.0232, 0.8709], ["B", 0.9444, 0.5681, 0.3734], ["Si", 0.9731, 0.8871, 0.417], ["O", 0.3657, 0.9939, 0.6806], ["Si", 0.4232, 0.4639, 0.8959], ["Si", 0.7123, 0.3298, 0.1292], ["O", 0.5058, 0.5276, 0.5801], ["O", 0.1856, 0.1792, 0.1097], ["N", 0.8624, 0.6644, 0.1524]]}, "structure_after_r2scan": {"lattice_angstrom": [[11.627, 0.1, -0.037], [0.1, 11.903, 0.076], [-0.037, 0.076, 12.249]], "sites_fractional": [["N", 0.0751, 0.412, 0.6196], ["B", 0.8542, 0.6242, 0.7597], ["O", 0.0275, 0.8963, 0.2957], ["N", 0.1364, 0.4737, 0.822], ["B", 0.1128, 0.2713, 0.066], ["N", 0.2524, 0.8902, 0.9456], ["B", 0.1913, 0.413, 0.9104], ["B", 0.6047, 0.7794, 0.522], ["Si", 0.924, 0.2408, 0.2033], ["O", 0.3388, 0.6687, 0.1078], ["Si", 0.0996, 0.6099, 0.7849], ["N", 0.6508, 0.8821, 0.4743], ["N", 0.465, 0.9304, 0.9459], ["N", 0.0347, 0.5484, 0.2846], ["Si", 0.9497, 0.3427, 0.5904], ["N", 0.6976, 0.2945, 0.4186], ["Si", 0.1674, 0.7613, 0.5948], ["Si", 0.5853, 0.9916, 0.2795], ["Si", 0.6398, 0.0251, 0.4951], ["O", 0.3974, 0.7373, 0.9372], ["B", 0.7082, 0.0098, 0.6924], ["O", 0.5448, 0.0968, 0.1979], ["B", 0.5781, 0.891, 0.9127], ["O", 0.3753, 0.233, 0.1459], ["Si", 0.0162, 0.4342, 0.7488], ["N", 0.5055, 0.0806, 0.5236], ["O", 0.336, 0.1941, 0.554], ["O", 0.9176, 0.3414, 0.7261], ["B", 0.1487, 0.5369, 0.33], ["N", 0.0907, 0.8277, 0.4881], ["N", 0.5205, 0.1347, 0.9409], ["N", 0.1203, 0.3397, 0.9733], ["B", 0.3738, 0.8495, 0.9412], ["O", 0.6566, 0.0646, 0.3687], ["N", 0.5645, 0.4976, 0.3855], ["Si", 0.588, 0.3596, 0.3641], ["O", 0.1629, 0.5265, 0.4407], ["B", 0.477, 0.2917, 0.7649], ["B", 0.281, 0.93, 0.6892], ["O", 0.6251, 0.2945, 0.0249], ["B", 0.4456, 0.0472, 0.9797], ["Si", 0.2193, 0.8172, 0.4123], ["N", 0.6563, 0.0575, 0.7912], ["Si", 0.4251, 0.1192, 0.6319], ["B", 0.7354, 0.0105, 0.8749], ["Si", 0.0034, 0.6019, 0.1504], ["O", 0.3526, 0.1037, 0.3448], ["O", 0.283, 0.7523, 0.5165], ["O", 0.7395, 0.8992, 0.7034], ["N", 0.0337, 0.5221, 0.0476], ["N", 0.0293, 0.9247, 0.8514], ["B", 0.7446, 0.8668, 0.03], ["O", 0.7958, 0.2298, 0.1494], ["O", 0.6732, 0.7959, 0.0844], ["N", 0.203, 0.8524, 0.7098], ["Si", 0.1684, 0.5105, 0.5719], ["N", 0.8402, 0.8021, 0.3997], ["B", 0.7966, 0.5034, 0.4665], ["Si", 0.4155, 0.172, 0.4442], ["B", 0.7207, 0.8507, 0.3793], ["Si", 0.4854, 0.2181, 0.2319], ["Si", 0.5528, 0.6309, 0.3356], ["N", 0.7376, 0.0672, 0.5912], ["Si", 0.3084, 0.6586, 0.2363], ["O", 0.7129, 0.5259, 0.5351], ["O", 0.9534, 0.0336, 0.6813], ["O", 0.4597, 0.9362, 0.3128], ["N", 0.498, 0.3381, 0.8727], ["O", 0.915, 0.2865, 0.3234], ["O", 0.4235, 0.6735, 0.3048], ["O", 0.1291, 0.7131, 0.8626], ["N", 0.8854, 0.4211, 0.488], ["B", 0.3991, 0.6519, 0.0134], ["Si", 0.76, 0.5797, 0.2084], ["N", 0.9571, 0.5683, 0.769], ["N", 0.4792, 0.1712, 0.7465], ["O", 0.9628, 0.6411, 0.453], ["N", 0.6744, 0.8741, 0.2673], ["B", 0.3637, 0.9883, 0.3511], ["O", 0.5787, 0.7738, 0.632], ["O", 0.2761, 0.9394, 0.4032], ["N", 0.0151, 0.3113, 0.1223], ["N", 0.9117, 0.2169, 0.5351], ["N", 0.5953, 0.6834, 0.4567], ["O", 0.4143, 0.5334, 0.7798], ["O", 0.9958, 0.1187, 0.2236], ["N", 0.1412, 0.635, 0.6502], ["O", 0.5843, 0.8104, 0.8364], ["Si", 0.8845, 0.0808, 0.5699], ["N", 0.1702, 0.9539, 0.1349], ["Si", 0.4245, 0.4849, 0.6558], ["N", 0.4671, 0.2715, 0.362], ["B", 0.9169, 0.7632, 0.1073], ["B", 0.6621, 0.7785, 0.1939], ["O", 0.4595, 0.5545, 0.9905], ["O", 0.585, 0.319, 0.2175], ["N", 0.7608, 0.6814, 0.7564], ["N", 0.8199, 0.5761, 0.3557], ["B", 0.2497, 0.9658, 0.0394], ["O", 0.926, 0.9992, 0.4697], ["N", 0.6861, 0.939, 0.9541], ["O", 0.2431, 0.5422, 0.2623], ["O", 0.3006, 0.4811, 0.5981], ["N", 0.7527, 0.4548, 0.1574], ["Si", 0.0806, 0.068, 0.1351], ["B", 0.5974, 0.5609, 0.5019], ["B", 0.8606, 0.6859, 0.4093], ["O", 0.4596, 0.3529, 0.6732], ["Si", 0.8358, 0.2957, 0.4306], ["O", 0.3025, 0.4236, 0.9388], ["B", 0.0385, 0.4092, 0.0464], ["B", 0.9455, 0.9971, 0.7866], ["B", 0.555, 0.1139, 0.8245], ["N", 0.0423, 0.746, 0.1254], ["N", 0.2166, 0.765, 0.2823], ["N", 0.6409, 0.6652, 0.229], ["Si", 0.1133, 0.8351, 0.2052], ["B", 0.5451, 0.2577, 0.9541], ["O", 0.004, 0.0574, 0.0266], ["N", 0.3357, 0.0577, 0.0429], ["B", 0.3063, 0.1566, 0.0996], ["N", 0.8693, 0.86, 0.0446], ["Si", 0.9412, 0.9562, 0.9631], ["Si", 0.1512, 0.8465, 0.8504], ["Si", 0.6675, 0.7843, 0.7331], ["N", 0.8564, 0.0221, 0.8671], ["B", 0.9501, 0.5648, 0.3663], ["Si", 0.9692, 0.8809, 0.4185], ["O", 0.355, 0.004, 0.6775], ["Si", 0.4257, 0.466, 0.8952], ["Si", 0.7004, 0.3332, 0.1314], ["O", 0.5187, 0.5448, 0.5876], ["O", 0.1801, 0.1754, 0.1078], ["N", 0.8642, 0.6635, 0.1514]]}, "run_times": ["r²SCAN and HSE06 on the channel's crystal in our DFT code (8 atoms): 8 s on 16 vCPUs (Intel Xeon).", "melt, quench and vibrations of the glass with PET-MAD, 6 runs (134 atoms): 2,692 to 3,942 s each on 4 vCPUs (AMD EPYC).", "r²SCAN relaxation of the glass in our DFT code, 6 runs (134 atoms): 124 to 502 s each on 16 vCPUs (AMD EPYC, Intel Xeon).", "levels of the glass in our DFT code, once with HSE06 and twice with dielectric-dependent PBE0, 6 runs (134 atoms): 276 to 557 s each on 16 vCPUs (AMD EPYC, Intel Xeon).", "melt and quench of the insulator on the channel with PET-MAD, 10 runs (307 atoms): 1,153 to 1,946 s each on 16 vCPUs (AMD EPYC, Intel Xeon).", "r²SCAN relaxation of the stack in our DFT code, 10 runs (403 atoms): 193 to 441 s each on 16 vCPUs (AMD EPYC, Intel Xeon)."]}